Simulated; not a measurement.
{"formula": "Bi2Se3", "space_group": "R-3m", "property": "Seebeck coefficient against doping and temperature", "of": {"carriers": "electrons"}, "method": {"name": "Boltzmann equation at a constant relaxation time, on r²SCAN's bands with spin–orbit coupling and without rVV10", "program": "The DFT code and BoltzTraP2 26.3.1", "known_error": "In our tests on six undoped semimetals at 300 K, it had the wrong sign in four, and missed the measured coefficients by 9 to 177 μV/K. In our tests on 18 doped crystals with gaps under 1 eV in r²SCAN, it missed 76 measured coefficients by 24 μV/K in the median, and nine in ten by under 100. Our checks add no k-points between the lines that a note describes, so a value can occasionally be off by several times what they show, above all where many bands cross near an edge, as in a supercell."}, "notes": ["The undoped values hang on the gap, and the coefficient above all on the assumption that electrons and holes have the same relaxation time.", "Each mass is that of one parabolic band with as many electrons and the same conductivity or Seebeck coefficient. Those are of the electrons alone, and count the undoped crystal's own among them.", "The values without an axis are for grains of all orientations side by side.", "While one sign of carrier conducts, the coefficient depends on how the relaxation time changes with energy, and not on its length. The second set of values has scattering in proportion to the density of states, which in doped crystals missed measurements by more, nearly always falling short, and sometimes had the wrong sign.", "Doping only moves the Fermi level in the static crystal's bands, which is crude at 10²¹ per cm³. Phonon drag and polarons are left out, and whether the crystal can be so doped or so heated isn't calculated.", "The remaining notes are on the crystal's structure and ground state.", "Without spin–orbit coupling, the gap in r²SCAN+rVV10 of a compound of Pb, Bi or Po can be far wider than the real one, as it is in PbTe and Bi₂Te₃.", "With spin–orbit coupling a gap in r²SCAN+rVV10 is usually too narrow, so it needn't be nearer the real one than the gap without."], "caution": "Some of these results are doubtful; see the notes after them.", "structure": {"cell": {"a": 4.144, "c": 29.347}, "sites": [["Bi", "6c", 0, 0, 0.3992], ["Se", "3a", 0, 0, 0], ["Se", "6c", 0, 0, 0.2145]], "relaxed_in": "r²SCAN+rVV10", "starting_structure": "a measured one from the Crystallography Open Database"}, "values": {"net_doping_per_cm3": [1e+18, 1e+19, 1e+20, 1e+21], "seebeck_coefficient_microvolt_per_K": {"300 K": [-156, -99, -48, null], "600 K": [-54, -138, -89, null], "900 K": [-22, -65, -119, null]}, "seebeck_coefficient_with_scattering_by_density_of_states_microvolt_per_K": {"300 K": [null, -21, 7, null], "600 K": [-65, -48, -8, null], "900 K": [-60, -55, -24, null]}, "seebeck_coefficient_by_axis_microvolt_per_K": {"a": {"300 K": [-163, -101, -50, null], "600 K": [-75, -147, -91, null], "900 K": [-51, -89, -121, null]}, "c": {"300 K": [-106, -77, 9, null], "600 K": [114, -37, -33, null], "900 K": [221, 169, -68, null]}}, "conductivity_over_relaxation_time_1e18_per_ohm_m_s": {"300 K": [0.3, 1.7, 9.3, null], "600 K": [1.1, 1.7, 8.8, null], "900 K": [2.8, 3.1, 8.3, null]}, "conductivity_over_relaxation_time_by_axis_1e18_per_ohm_m_s": {"a": {"300 K": [0.39, 2.3, 13, null], "600 K": [1.4, 2.3, 13, null], "900 K": [3.8, 4.2, 12, null]}, "c": {"300 K": [0.1, 0.43, 1.1, null], "600 K": [0.35, 0.41, 1.0, null], "900 K": [0.92, 0.85, 1.1, null]}}, "undoped_seebeck_coefficient_microvolt_per_K": {"300 K": -66, "600 K": -34, "900 K": -16}, "undoped_seebeck_coefficient_with_scattering_by_density_of_states_microvolt_per_K": {"300 K": -65, "600 K": -66, "900 K": -60}, "undoped_seebeck_coefficient_by_axis_microvolt_per_K": {"a": {"300 K": -79, "600 K": -56, "900 K": -47}, "c": {"300 K": 17, "600 K": 138, "900 K": 226}}, "undoped_conductivity_over_relaxation_time_1e18_per_ohm_m_s": {"300 K": 0.18, "600 K": 1.0, "900 K": 2.8}, "undoped_conductivity_over_relaxation_time_by_axis_1e18_per_ohm_m_s": {"a": {"300 K": 0.23, "600 K": 1.4, "900 K": 3.8}, "c": {"300 K": 0.075, "600 K": 0.36, "900 K": 0.93}}, "undoped_carriers_of_each_sign_per_cm3": {"300 K": 4.8e+17, "600 K": 4.7e+18, "900 K": 1.8e+19}, "fermi_level_above_the_conduction_band_bottom_eV": {"300 K": [0.03, 0.13, 0.32, null], "600 K": [0.04, 0.1, 0.3, null], "900 K": [0.08, 0.1, 0.27, null]}, "conductivity_mass_in_electron_masses": {"300 K": [0.12, 0.17, 0.3, null], "600 K": [0.19, 0.2, 0.32, null], "900 K": [0.26, 0.27, 0.35, null]}, "seebeck_mass_in_electron_masses": {"300 K": [0.11, 0.17, 0.34, null], "600 K": [0.18, 0.21, 0.34, null], "900 K": [0.26, 0.27, 0.35, null]}, "highest_power_factor_over_relaxation_time_1e10_W_per_m_K2_s": {"300 K": 2.1, "600 K": 7.0, "900 K": 12}, "doping_at_that_power_factor_per_cm3": {"300 K": 1e+20, "600 K": 1e+20, "900 K": 2e+20}, "seebeck_coefficient_at_that_power_factor_microvolt_per_K": {"300 K": -46, "600 K": -89, "900 K": -103}, "with_a_coefficient_of_at_least_100_microvolt_per_K": {"highest_power_factor_over_relaxation_time_1e10_W_per_m_K2_s": {"300 K": 1.6, "600 K": 6.9}, "doping_at_that_power_factor_per_cm3": {"300 K": 1e+19, "600 K": 7e+19}, "seebeck_coefficient_at_that_power_factor_microvolt_per_K": {"300 K": -100, "600 K": -100}}, "gap_of_these_bands_eV": 0.02}, "ground_state": {"method": "r²SCAN+rVV10", "program": "dft", "energy_above_hull_meV_per_atom": 0, "magnetic_order": "none"}, "notes_on_the_results": {"notes": ["The undoped crystal's own electrons and holes change the coefficient by 10 μV/K or more up to 10¹⁸ per cm³ at 300 K, up to 10¹⁹ at 600 K and up to 10¹⁹ at 900 K, and the second set's often at heavier doping and lower temperature too. Those values hang on the gap, and on giving electrons and holes the same relaxation time. r²SCAN usually makes a gap too narrow. HSE06 gives these bands a gap of 0.09 eV.", "The bands have a gap of 0.02 eV, against a gap of 0.64 eV without spin–orbit coupling. A narrow gap or an overlap can change much with the method, and these results with it.", "Within 0.3 eV of their bottom, the conduction bands have minima at Γ (one valley).", "The sums count the calculated bands' states within 1.2 eV of the band edges, with BoltzTraP2's limit on the Fermi function's argument (fd._FD_XMAX) set to 60. For the second set, our script finds the mean squared velocity at each energy in bins of 0.005 meV, on up to eight randomly shifted k-meshes.", "BoltzTraP2 interpolated the bands from 940 k-points that symmetry leaves distinct, and misses further points near the edges by about 1 meV. The crystal's lattice planes lie up to 9.8 Å apart, so each k-point near a band edge was put on a line of 16 across the zone, at right angles to those planes. As a check, the sums were repeated with lines of half as many, and with a Fourier series that is smoother from one line to the next, and on a coarser mesh of the interpolated bands, each time with other random shifts. That changes the given tables of Seebeck coefficients and conductivities by 4% or less, with a coefficient's size taken as at least 86 μV/K and at most 500. Any that it changes by over 5%, or doesn't give, is null, as is an axis's coefficient wherever its conductivity is. So is any mass or power factor that rests on one, or itself changes by over 10%, or whose best doping isn't settled.", "A Seebeck coefficient is also null where the Fermi level would lie over 0.5 eV beyond the gap, which wasn't calculated.", "The highest power factor is sought among the dopings of 10¹⁷ to 10²¹ per cm³ that give the coefficient the carriers' own sign, and leave the Fermi level within 0.5 eV of the gap. At 300 and 600 K its coefficient is under 100 μV/K in size, so the carriers' own conduction of heat would leave a poor thermoelectric."]}, "run_times": {"this_property": ["r²SCAN single point, 2 runs (5 atoms): 3 s (100 k-points) and 5 s (338 k-points) on 4 vCPUs (Intel Xeon).", "r²SCAN single point with band energies, 2 runs (5 atoms, 200 k-points): 5 s (bands at 7 k-points) and 8 s (bands at 104 k-points) on 4 vCPUs (Intel Xeon).", "r²SCAN+SOC single point with band energies, 2 runs (5 atoms, 121 k-points): 25 s (bands at 42 k-points) and 37 s (bands at 116 k-points) on 16 vCPUs (AMD EPYC).", "r²SCAN+SOC single point with band energies, 6 runs (5 atoms, 121 k-points): from 33 s (bands at 12 k-points) to 4.8 min (bands at 195 k-points) on 4 vCPUs, summing to 19 min.", "BoltzTraP2, band interpolation and Boltzmann transport, 4 runs (5 atoms, 5 bands): from 40 s (520 irreducible k-points) to 74 s (940 irreducible k-points) on 4 vCPUs (AMD EPYC), summing to 3.7 min.", "BoltzTraP2, band interpolation and search for valleys (5 atoms, 5 bands, 167 irreducible k-points): 12 s on 4 vCPUs (AMD EPYC).", "Together these used 1.8 vCPU-hours."]}}